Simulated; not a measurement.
{"formula": "EuMgF4", "space_group": "Cmcm", "property": "band gap and magnetic moments under pressure", "method": {"name": "r²SCAN, from cells of slightly less and more volume with the shape and atoms relaxed, at 0 K", "program": "dft", "known_error": "In our tests of r²SCAN on nine mostly stiff crystals without moments, the gap's dE/d ln V was on average 1.0 eV from the measured one and its dE/dP 7 meV per GPa, though a soft crystal's error per GPa can be many times that, and those tests say nothing of a magnet's slopes."}, "notes": ["The remaining notes are on the crystal's structure and ground state.", "A real form can lie above another if it is made at high pressure or temperature. DFT can also misrank two forms, as r²SCAN puts rutile above anatase, and hcp Co above bcc.", "r²SCAN can make the volume of a compound of divalent Eu 5% too small.", "r²SCAN puts europium's filled 4f states too high, so the real gap may be much wider than r²SCAN's.", "r²SCAN can choose the wrong magnetic order, or give one to a crystal that really has none."], "caution": "Some of these results are doubtful; see the notes after them.", "structure": {"cell": {"a": 4.04, "b": 14.453, "c": 5.515}, "sites": [["Eu", "4c", 0, 0.3396, 0.25], ["Mg", "4c", 0, 0.0911, 0.25], ["F", "4a", 0, 0, 0], ["F", "4c", 0, 0.5991, 0.25], ["F", "8f", 0, 0.1886, 0.0022]], "relaxed_in": "r²SCAN", "starting_structure": "a calculated one from the Materials Project"}, "values": {"gap_slope_with_pressure_meV_per_GPa": null, "gap_slope_with_log_volume_eV": null, "least_direct_gap_slope_with_log_volume_eV": null, "log_moment_slope_with_log_volume": 0.0, "hydrostatic_bulk_modulus_GPa": 50.9}, "ground_state": {"method": "r²SCAN", "program": "dft", "energy_above_hull_meV_per_atom": 54, "band_gap_eV": 0.78, "magnetic_order": "ferromagnetic", "kind_of_order_is_decided_in_this_method": false}, "notes_on_the_results": {"notes": ["With 2% less and more volume (steps of 0.02 in ln V), and the shape and atoms relaxed, in the same magnetic order, the pressure changes by +1.05 and −0.99 GPa, which is a bulk modulus of 50.9 GPa. Each 1% of volume changes a by 0.19%, b by 0.62% and c by 0.19%.", "The r²SCAN gap changes by +61 meV when squeezed and by −48 meV when stretched. Those make no single slope. The squeezed side alone gives a dE/d ln V of −3.03 eV and the stretched side −2.41, and neither counts as a result.", "The least direct gap changes by +61 meV when squeezed and by −48 meV when stretched. Those make no single slope. The squeezed side alone gives a dE/d ln V of −3.04 eV and the stretched side −2.42, and neither counts as a result.", "The integral of the spin density's size, which is 1.18 μB per atom, changes by 0.00% when squeezed and by 0.00% when stretched, so d ln m/d ln V is 0.00. The net moment doesn't change.", "The remaining notes are on the crystal's structure and ground state.", "Another structure of this formula, one built by analogy in space group Cmc2_1, lies 35 meV per atom below the crystal.", "The magnetic order is undecided, since the lowest states are too close to rank with confidence.", "The gap depends on the order: in r²SCAN and on the same k-points, another state, with opposed spins and no net moment, has a gap that is 0.21 eV wider."]}, "run_times": {"this_property": ["r²SCAN relaxation in a fixed cell, 6 runs (12 atoms, 240 k-points, spin-polarised): from 14 s (3 steps) to 24 s (4 steps) on 16 vCPUs (AMD EPYC), summing to 1.9 min.", "r²SCAN single point with band energies, 3 runs (12 atoms, 240 k-points, bands at 50 k-points, spin-polarised): 11 to 13 s each on 16 vCPUs (AMD EPYC), summing to 37 s.", "Together these used 40 vCPU-minutes."]}}